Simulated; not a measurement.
{"title": "A matched pair for the selective deposition of Mo: MoOF₄, with SiMe₃(NMe₂) as the inhibitor, on TiN(100) and on Al₂O₃", "precursor": "MoOF₄ [tetrafluorooxomolybdenum]", "inhibitor": "SiMe₃(NMe₂) [(dimethylamino)trimethylsilane]", "co-reactant": "H₂ [hydrogen]", "series": ["Selective deposition: each precursor, after SiMe₃(NMe₂) [(dimethylamino)trimethylsilane], on two surfaces. The first is bare TiN(100), and the second is amorphous Al₂O₃ with 7.2 OH per nm²", "Selective deposition: MoOF₄ [tetrafluorooxomolybdenum], after each inhibitor, on two surfaces. The first is bare TiN(100), and the second is amorphous Al₂O₃ with 7.2 OH per nm²"], "method": "Plane-wave PAW DFT, on periodic slabs. Learned potentials quenched any glass and proposed the poses and paths, and r²SCAN+rVV10 refined the lowest, so it gives the structures, bond lengths and charges. The other functionals' energies are single points on those structures, with hybrids only where the slab has a gap. A lower pose or path may exist, and only a few sorts of first reaction were searched. On a layer those were up to three sorts at what is left of the surface, and one attack on the inhibitor.", "known_errors": "Such calculations failed our test of whether they predict a measured selectivity. A kinetic rule, which we fixed beforehand, turned their energies into a call of growth on one surface, on the other, or with no selectivity. It was right for 22 of 50 published cases (44%), where always saying “no selectivity” is right for 25. Of the 25 selective cases it got 6 and had 3 backwards, and it called 9 of the other 25 selective. Where all the functionals agreed it was right for 19 of 38. On 24 further cases it got 11, as does that same guess. This tests the slabs, the energies and that rule together, and says nothing of any one energy's accuracy. The simpler comparisons of rates that are given here weren't tested themselves, and neither they nor the methods' agreement should be read as a forecast of whether or where a film grows. Each surface is one small, ideal patch, which is taken to stay as it is. A rate is that of the most reactive site that was found, however scarce, so a face with few such sites can seem as reactive as one with many. Steps, grain boundaries, dirt, later reactions, the precursor's decomposition in the gas and the growth of nuclei are left out, so a ratio of first steps' rates isn't a film's selectivity. This method's transition states missed our check against measurements: r²SCAN+rVV10 put 18 of 19, mostly of small molecules on silicon and metals, lower against the gas than experiments do, and was off by 0.38 eV on average (76% of their mean size, or 3.7 decades in a rate at 250 °C), and rev-vdW-DF2 by 0.30 eV (59%). A second check judged r²SCAN+rVV10's mean errors by pass marks that we fixed beforehand. Its measurements are mostly of small molecules, and its desorptions mostly of weakly bound ones, near 200 K. The 55 free-energy barriers to desorption from metals were 22% off, mostly too high, which passes, but is no better than guessing one value for all (rev-vdW-DF2 was 30% off, mostly too low, and misses). Without Au and Ag r²SCAN+rVV10's error is 32%, which would miss. The 31 on bare oxides and graphite were 18% off, which passes (rev-vdW-DF2 was 29% off, and misses). The 20 prefactors of desorption were 1.5 decades off, mostly too high, which only just passes, but is no better than guessing one value for all. The 16 free-energy barriers to a first reaction on metals were 26% off, mostly too low, which misses (rev-vdW-DF2 was 26% off, mostly too low, and misses). The 14 free-energy barriers to a layer's decomposition on metals were 51% off, mostly too high, which misses, and is no better than guessing one value for all (rev-vdW-DF2 was 50% off, and misses). The worst was four times too high, in a perfect layer that left its fragments no free site, and 3 more layers gave no value. The 10 chances that a precursor reacts at a collision were 4.2 decades off, too high in 8, which misses, and is no better than guessing one value for all (rev-vdW-DF2 was 4.0 decades off, too high in 8, and misses). About half of those references are our estimates from the dose that saturates a face, whereas the calculation is for its best site. The 12 chances that H₂ or CH₄ reacts at a collision with a metal were 1.6 decades off, too high in 12, which passes (rev-vdW-DF2 was 1.0 decades off, too high in 10, and passes). The 43 full layers' densities were 27% off, which misses. On metals the outcome was right for 42 of 43 molecules that react on heating, and 18 of 27 that leave whole, which misses. Another 5 of its slowest cases hadn't ended. No rate was checked for a precursor of Mo, Ru or Hf, on a native oxide, or for any precursor on a layer. The Al₂O₃ slab isn't in its lowest form. The values here count from the slab as it was prepared, unless they say otherwise.", "definitions": "Energies are electronic ones, in eV, with no zero-point term. A binding energy, a top and a reaction energy count from the surface and the molecule apart, and are negative where they lie lower. A reaction's top is its highest saddle, or what stands in for one, and its products may lie higher still. Its barrier is that top above the whole molecule's bound state, as it's given. No barrier was searched between that state and the gas or a path's start, so the desorption barrier is taken as the binding's size. A reaction's values are those of the site where its path was followed, and its product may lie lower at another. A table of the fastest reaction's rates takes each method's own fastest at each temperature. But on a layer each reaction's way in from the gas was followed too, and gives the top where it's the harder step. A layer's loss counts from the intact layer, with any co-reactant apart. It's that of one of the better-held molecules, so a weaker one may go sooner, and the last ones later. A method that has no value for it is given r²SCAN+rVV10's in the fates. Those and the uptakes are a freshly dosed layer's, before any co-reactant. A star marks what is bound to the surface, and ·H a molecule or ligand that has taken up a hydrogen.", "rates": {"about": "Rates are by transition-state theory, from each named method's energies on r²SCAN+rVV10's structures, with a value for each temperature. The spread is the range of the methods' logarithms. rev-vdW-DF2 and optB88-vdW are close kin, so their agreement shows little. Gases are ideal, with their translation, rigid rotation, symmetry number and spin. Calculated vibrations are r²SCAN+rVV10's harmonic ones, of the whole molecule and of the surface's light atoms that it engages. A small imaginary one counts as real, and any under 50 cm⁻¹ is raised to that. Vibrations from the clean face are r²SCAN+rVV10's harmonic ones for the same sort of state without the inhibitor, so they leave out any entropy that crowding takes. Estimated vibrations come from a rule of ours, which turns a gas's rigid motions into soft vibrations and is fitted to calculated ones, so their prefactors are only typical ones. On 919 calculated states, most of them outside that fit, it misses the free energy's thermal part by 12% on average (about 13-fold in a rate at 280 °C), and by far more with bulky ligands, so it's shifted to match a like calculated state where there is one. Every site is taken to cover 0.2 nm², to match the calculated one, to ignore its neighbours and to trap each molecule that strikes it while it's empty. Desorption follows from that by detailed balance. “At once” marks a constant over kT/h, about 10¹³ s⁻¹, where this theory fails and no spread is given. A reaction's rate is how fast an unreacted site is converted for good, if that were its only reaction. A product can fall back until its by-product leaves, or until a further step uses it up, which is assumed to take a second. Only the time that a site spends unreacted is counted, so a rate can exceed that step's. A layer's group that leaves as a molecule counts as lost only once it's in the gas. An H atom that splits off an arriving molecule on a metal is assumed not to return. The rate includes the wait for a molecule, so it can't exceed the collisions, and methods that all reach that limit may still differ on the barrier. Tunnelling, other conformers and a weakly bound molecule's free gliding are left out, so the spread isn't the whole error. These are single steps on an ideal face, and not rates of growth.", "celsius": [250, 400, 550], "pressures_Pa": {"precursor": 10, "inhibitor": 100, "co-reactant": 100}}, "surfaces": {"TiN(100)": {"is": "bare TiN(100)", "work_function_eV": {"r²SCAN+rVV10": 2.79}}, "Al₂O₃": {"is": "amorphous Al₂O₃ with 7.2 OH per nm²", "note": "This is one patch of 1.1 nm² of one glass, whose sites differ from each other and from other patches'.", "its_form_here": "These are the values of another form of the surface, 0.12 eV below the prepared one in r²SCAN+rVV10, to which it relaxed once a molecule was taken off.", "slab's_band_edges_from_the_vacuum_eV": {"r²SCAN+rVV10": {"highest_filled": -6.14, "lowest_empty": -1.77}, "HSE06-D3(BJ)": {"highest_filled": -6.93, "lowest_empty": -1.56}}}}, "precursor_on_the_clean_surfaces": {"TiN(100)": {"whole_molecule": {"held_by": "1 bond between its O and the face's Ti, 3 bonds between its F and the face's Ti and 1 bond between its Mo and the face's N", "shortest_distances_Å": {"its O to the face's Ti": 1.79, "its F to the face's Ti": 1.99, "its Mo to the face's N": 2.11}, "its_most_stretched_bond": "Mo–O, by 18%", "bader_charge_of_the_bound_molecule_e": -1.66, "binding_energy_eV": {"r²SCAN+rVV10": -5.26, "rev-vdW-DF2": -4.16, "optB88-vdW": -4.47, "spread": "1.10 eV (21%)"}, "vibrations": "calculated", "desorption": {"log10_prefactor_per_second_at_400_C": 17.7, "log10_rate_constant_per_second": {"r²SCAN+rVV10": [-31.9, -20.8, -13.8], "rev-vdW-DF2": [-21.3, -12.6, -7.1], "optB88-vdW": [-24.3, -14.9, -9.0], "spread": [10.6, 8.2, 6.7]}}}, "fastest_reaction_by_r²SCAN+rVV10_at_400_C": {"equation": "MoOF₄ → MoOF₃* + F*", "doubts": ["Some of these results are doubtful; see the notes after them."], "sort": "scission of its Mo–F bond", "lengths_at_its_top_Å": {"Mo–F, parting": 2.92}, "bader_charge_of_the_gas's_atoms_at_its_end_e": -2.04, "barrier_eV": {"r²SCAN+rVV10": 1.21, "rev-vdW-DF2": 0.91, "optB88-vdW": 0.93, "spread": "0.30 eV (25%)"}, "top_eV": {"r²SCAN+rVV10": -4.05, "rev-vdW-DF2": -3.25, "optB88-vdW": -3.55, "spread": "0.80 eV (20%)"}, "reaction_energy_eV": {"r²SCAN+rVV10": -5.47, "rev-vdW-DF2": -4.56, "optB88-vdW": -4.87, "spread": "0.91 eV (17%)"}, "vibrations": "calculated", "log10_prefactor_per_second_at_400_C": 12.5, "notes_on_the_results": {"doubts": ["By r²SCAN+rVV10 at 400 °C its product mostly falls back, so its rate rests on the assumed further step, and would be higher if that is quicker."]}}, "log10_rate_of_the_fastest_reaction_per_site_per_second": {"r²SCAN+rVV10": [0.8, 1.2, 0.9], "rev-vdW-DF2": [3.2, 2.6, 2.0], "optB88-vdW": [3.1, 2.5, 2.0], "spread": [2.4, 1.4, 1.1]}, "other_reactions": [{"equation": "MoOF₄ → MoF₄* + O*", "r²SCAN+rVV10": {"reaction_energy_eV": -4.52}, "notes_on_the_results": {"doubts": ["At 400 °C its product mostly falls back."]}}]}, "Al₂O₃": {"cell": "1.11 nm², 111 atoms before the gas, 1×1 k-points and 570 eV", "whole_molecule": {"held_by": "1 bond between its F and the face's Al, 1 bond between its Mo and the face's O, 1 hydrogen bond between its O and the face's H and 1 hydrogen bond between its F and the face's H", "shortest_distances_Å": {"its F to the face's Al": 1.79, "its Mo to the face's O": 1.92, "its O to the face's H": 2.12}, "its_most_stretched_bond": "Mo–F, by 18%", "bader_charge_of_the_bound_molecule_e": -0.47, "binding_energy_eV": {"r²SCAN+rVV10": -2.09, "rev-vdW-DF2": -1.74, "optB88-vdW": -1.94, "HSE06-D3(BJ)": -2.1, "ωB97M-V": -2.03, "spread": "0.36 eV (17%)"}, "vibrations": "calculated", "desorption": {"log10_prefactor_per_second_at_400_C": 17.3, "log10_rate_constant_per_second": {"r²SCAN+rVV10": [-1.6, 2.6, 5.3], "rev-vdW-DF2": [1.8, 5.3, 7.5], "optB88-vdW": [-0.1, 3.8, 6.2], "HSE06-D3(BJ)": [-1.7, 2.6, 5.2], "ωB97M-V": [-1.0, 3.1, 5.6], "spread": [3.5, 2.7, 2.3]}}}, "fastest_reaction_by_r²SCAN+rVV10_at_400_C": {"equation": "O–H* + MoOF₄ → O–MoOF₃* + HF", "sort": "exchange of its F with the face's O–H", "lengths_at_its_top_Å": {"O–H, parting": 1.19, "H–F, forming": 1.18, "Mo–O, forming": 1.89}, "barrier_eV": {"r²SCAN+rVV10": 0.77, "rev-vdW-DF2": 0.71, "optB88-vdW": 0.73, "HSE06-D3(BJ)": 0.78, "ωB97M-V": 0.81, "spread": "0.10 eV (13%)"}, "top_eV": {"r²SCAN+rVV10": -1.33, "rev-vdW-DF2": -1.03, "optB88-vdW": -1.21, "HSE06-D3(BJ)": -1.32, "ωB97M-V": -1.22, "spread": "0.30 eV (23%)"}, "reaction_energy_with_the_by_product_in_the_gas_eV": {"r²SCAN+rVV10": -1.12, "rev-vdW-DF2": -0.92, "optB88-vdW": -1.07, "HSE06-D3(BJ)": -1.29, "ωB97M-V": -1.19, "spread": "0.37 eV (33%)"}, "desorption_barrier_of_the_by_product_eV": {"r²SCAN+rVV10": 0.48, "rev-vdW-DF2": 0.37, "optB88-vdW": 0.43, "HSE06-D3(BJ)": 0.4, "ωB97M-V": 0.46, "spread": "0.11 eV (23%)"}, "vibrations": "calculated", "log10_prefactor_per_second_at_400_C": 12.5}, "log10_rate_of_the_fastest_reaction_per_site_per_second": {"r²SCAN+rVV10": [4.2, 4.2, 4.1], "rev-vdW-DF2": [4.2, 4.2, 4.1], "optB88-vdW": [4.2, 4.2, 4.1], "HSE06-D3(BJ)": [4.2, 4.2, 4.1], "ωB97M-V": [4.2, 4.2, 4.1], "spread": [0.0, 0.0, 0.0]}, "other_reactions": [{"equation": "MoOF₄ → MoOF₃* + F*, with one of the face's OH pulled off it and onto the Mo", "r²SCAN+rVV10": {"reaction_energy_eV": -2.14}, "notes_on_the_results": {"doubts": ["At 400 °C its product mostly falls back."]}}]}}, "inhibitor_on_the_clean_surfaces": {"TiN(100)": {"whole_molecule": {"held_by": "1 bond between its N and the face's Ti", "shortest_distances_Å": {"its N to the face's Ti": 2.53}, "its_most_stretched_bond": "Si–N, by 3%", "bader_charge_of_the_bound_molecule_e": -0.07, "binding_energy_eV": {"r²SCAN+rVV10": -1.21, "rev-vdW-DF2": -0.98, "optB88-vdW": -1.16, "spread": "0.23 eV (19%)"}, "vibrations": "calculated", "desorption": {"log10_prefactor_per_second_at_400_C": 19.1, "log10_rate_constant_per_second": {"r²SCAN+rVV10": [8.7, 11.0, 12.5], "rev-vdW-DF2": [10.9, 12.7, "at once"], "optB88-vdW": [9.2, 11.4, 12.8], "spread": [2.2, 1.7, null]}}}, "fastest_reaction_by_r²SCAN+rVV10_at_400_C": {"equation": "SiMe₃(NMe₂) → C₅H₁₄NSi* + H*, by C–H scission, on the face's metal atoms", "doubts": ["Some of these results are doubtful; see the notes after them."], "sort": "scission of one of its C–H bonds on the face's metal atoms", "lengths_at_its_top_Å": {"C–H, parting": 1.67}, "bader_charge_of_the_gas's_atoms_at_its_end_e": -1.1, "barrier_eV": {"r²SCAN+rVV10": 1.55, "rev-vdW-DF2": 1.55, "optB88-vdW": 1.56, "spread": "0.01 eV (1%)"}, "top_eV": {"r²SCAN+rVV10": 0.33, "rev-vdW-DF2": 0.57, "optB88-vdW": 0.41, "spread": "0.24 eV (73%)"}, "vibrations": "calculated", "log10_prefactor_per_second_at_400_C": 12.4, "notes_on_the_results": {"doubts": ["By r²SCAN+rVV10 at 400 °C its H could return within a second, so its rate holds only if that H is carried off."]}}, "log10_rate_of_the_fastest_reaction_per_site_per_second": {"r²SCAN+rVV10": [-4.5, -3.9, -3.4], "rev-vdW-DF2": [-6.7, -5.6, -4.9], "optB88-vdW": [-5.1, -4.4, -3.9], "spread": [2.2, 1.7, 1.5]}, "other_reactions": [{"equation": "SiMe₃(NMe₂) → C₅H₁₄NSi* + H*, by C–H scission, with the H going to the face's N", "notes_on_the_results": {"doubts": ["At 400 °C its product mostly falls back."]}}, {"equation": "SiMe₃(NMe₂) → SiMe₃* + NMe₂*", "r²SCAN+rVV10": {"top_eV": 0.04}, "notes_on_the_results": {"doubts": ["At 400 °C its product mostly falls back."]}}]}, "Al₂O₃": {"cell": "1.11 nm², 111 atoms before the gas, 1×1 k-points and 540 eV", "whole_molecule": {"held_by": "1 bond between its N and the face's Al", "shortest_distances_Å": {"its N to the face's Al": 2.11}, "its_most_stretched_bond": "Si–N, by 6%", "bader_charge_of_the_bound_molecule_e": 0.01, "binding_energy_eV": {"r²SCAN+rVV10": -1.18, "rev-vdW-DF2": -1.04, "optB88-vdW": -1.27, "HSE06-D3(BJ)": -1.15, "ωB97M-V": -1.3, "spread": "0.26 eV (22%)"}, "vibrations": "calculated", "desorption": {"log10_prefactor_per_second_at_400_C": 19.9, "log10_rate_constant_per_second": {"r²SCAN+rVV10": [10.2, 12.4, "at once"], "rev-vdW-DF2": [11.6, "at once", "at once"], "optB88-vdW": [9.4, 11.7, 13.2], "HSE06-D3(BJ)": [10.5, 12.6, "at once"], "ωB97M-V": [9.1, 11.5, 13.0], "spread": [2.5, null, null]}}}, "fastest_reaction_by_r²SCAN+rVV10_at_400_C": {"equation": "O–H* + SiMe₃(NMe₂) → O–SiMe₃* + HNMe₂", "doubts": ["Some of these results are doubtful; see the notes after them."], "sort": "exchange of its NMe₂ with the face's O–H", "lengths_at_its_top_Å": {"O–H, parting": 1.99, "H–N, forming": 1.04, "Si–O, forming": 2.71}, "barrier_eV": {"r²SCAN+rVV10": 0.79, "rev-vdW-DF2": 0.74, "optB88-vdW": 0.76, "HSE06-D3(BJ)": 0.78, "ωB97M-V": 0.87, "spread": "0.13 eV (16%)"}, "top_eV": {"r²SCAN+rVV10": -0.39, "rev-vdW-DF2": -0.3, "optB88-vdW": -0.51, "HSE06-D3(BJ)": -0.37, "ωB97M-V": -0.43, "spread": "0.21 eV (54%)"}, "reaction_energy_with_the_by_product_in_the_gas_eV": {"r²SCAN+rVV10": -1.04, "rev-vdW-DF2": -0.95, "optB88-vdW": -1.1, "HSE06-D3(BJ)": -1.12, "ωB97M-V": -1.07, "spread": "0.17 eV (16%)"}, "desorption_barrier_of_the_by_product_eV": {"r²SCAN+rVV10": 0.86, "rev-vdW-DF2": 0.82, "optB88-vdW": 0.94, "HSE06-D3(BJ)": 0.86, "ωB97M-V": 0.81, "spread": "0.13 eV (15%)"}, "vibrations": "calculated", "log10_prefactor_per_second_at_400_C": 13.1, "notes_on_the_results": {"doubts": ["Its saddle is very loose, or another motion's."]}}, "log10_rate_of_the_fastest_reaction_per_site_per_second": {"r²SCAN+rVV10": [0.5, 0.0, -0.3], "rev-vdW-DF2": [-0.4, -0.7, -0.9], "optB88-vdW": [1.6, 0.9, 0.4], "HSE06-D3(BJ)": [0.3, -0.2, -0.5], "ωB97M-V": [0.9, 0.3, -0.1], "spread": [2.0, 1.6, 1.3]}, "other_reactions": [{"equation": "SiMe₃(NMe₂) → SiMe₃* + NMe₂*", "notes_on_the_results": {"doubts": ["At 400 °C its product mostly falls back."]}}]}}, "inhibitor_layers": {"TiN(100)": {"form": "a layer of SiC₅H₁₄N from SiMe₃(NMe₂), held by C–Ti and N–Ti bonds (SiMe₃(NMe₂) → SiC₅H₁₄N* + ½ H₂)", "doubts": ["Some of these results are doubtful; see the notes after them."], "molecules_in_the_cell": 4, "molecules_per_nm2": 2.2, "height_Å": 5.5, "bonds_to_the_face": {"C–Ti": {"for_each_molecule": 1.0, "mean_Å": 2.22}, "N–Ti": {"for_each_molecule": 1.0, "mean_Å": 2.41}}, "share_of_the_face_hidden_from_above": 0.92, "widest_opening_from_above_Å": 1.5, "widest_opening_with_one_missing_Å": 5.3, "energy_of_adding_the_first_eV": {"r²SCAN+rVV10": -0.99, "rev-vdW-DF2": -0.67, "optB88-vdW": -0.88, "spread": "0.32 eV (32%)"}, "notes_on_the_results": {"doubts": ["By r²SCAN+rVV10 this form wouldn't be taken up in 100 s at 100 Pa and then stay for a second, between 100 and 300 °C, so the layer may not form.", "The program warned of the cell with 1 molecule (density in vacuum).", "The program warned of the cell with 2 molecules (density in vacuum).", "The program warned of the cell with 3 molecules (density in vacuum).", "The program warned of the cell with 4 molecules (density in vacuum).", "The program warned of the cell with 5 molecules (density in vacuum).", "The program warned of the layer with a hole (density in vacuum)."]}}, "Al₂O₃": {"form": "a layer of SiC₃H₉ from SiMe₃(NMe₂), held by Si–O bonds, in place of some of the face's H (SiMe₃(NMe₂) + H* → SiC₃H₉* + C₂H₇N)", "molecules_in_the_cell": 3, "molecules_per_nm2": 2.7, "height_Å": 3.8, "bonds_to_the_face": {"Si–O": {"for_each_molecule": 1.0, "mean_Å": 1.63}}, "share_of_the_face_hidden_from_above": 0.8, "widest_opening_from_above_Å": 3.7, "widest_opening_with_one_missing_Å": 4.5, "face's_protons_left_in_the_cell": {"O–H": 5}, "energy_of_adding_the_first_eV": {"r²SCAN+rVV10": -1.11, "rev-vdW-DF2": -0.98, "optB88-vdW": -1.13, "HSE06-D3(BJ)": -1.21, "ωB97M-V": -1.12, "spread": "0.23 eV (21%)"}, "loss_by_heat": {"equation": "C₃H₉OSi* + H* → C₃H₁₀OSi", "top_eV": {"r²SCAN+rVV10": 0.56, "rev-vdW-DF2": 0.49, "optB88-vdW": 0.5, "HSE06-D3(BJ)": 0.61, "ωB97M-V": 0.6, "spread": "0.12 eV (21%)"}, "reaction_energy_with_the_by_product_in_the_gas_eV": {"r²SCAN+rVV10": 1.61, "rev-vdW-DF2": 1.56, "optB88-vdW": 1.82, "HSE06-D3(BJ)": 1.65, "ωB97M-V": 1.65, "spread": "0.26 eV (16%)"}, "vibrations": "calculated", "log10_rate_per_molecule_per_second": {"r²SCAN+rVV10": [4.3, 7.5, 9.4], "rev-vdW-DF2": [4.7, 7.9, 9.7], "optB88-vdW": [2.3, 6.0, 8.3], "HSE06-D3(BJ)": [3.9, 7.2, 9.1], "ωB97M-V": [3.8, 7.2, 9.2], "spread": [2.4, 1.9, 1.4]}}, "loss_by_H₂": {"equation": "C₃H₉OSi* + H₂ → C₃H₁₀OSi + H*", "top_eV": {"r²SCAN+rVV10": 1.91, "rev-vdW-DF2": 1.88, "optB88-vdW": 1.98, "HSE06-D3(BJ)": 1.87, "ωB97M-V": 2.05, "spread": "0.18 eV (9%)"}, "reaction_energy_with_the_by_product_in_the_gas_eV": {"r²SCAN+rVV10": 2.01, "rev-vdW-DF2": 1.84, "optB88-vdW": 2.13, "HSE06-D3(BJ)": 1.99, "ωB97M-V": 2.03, "spread": "0.29 eV (14%)"}, "vibrations": "calculated", "log10_rate_per_molecule_per_second": {"r²SCAN+rVV10": [-15.1, -11.0, -8.3], "rev-vdW-DF2": [-14.9, -10.7, -8.1], "optB88-vdW": [-15.8, -11.5, -8.7], "HSE06-D3(BJ)": [-14.8, -10.7, -8.1], "ωB97M-V": [-16.5, -12.0, -9.2], "spread": [1.7, 1.3, 1.1]}}}}, "precursor_on_a_full_layer": {"TiN(100)": "It wasn't calculated, since this layer isn't shown to stay at any of these temperatures, by any of the methods.", "Al₂O₃": {"note": "These take the layer as given, though r²SCAN+rVV10 doesn't show it to stay at 250 or 400 or 550 °C.", "cell": "1.11 nm², with 147 atoms in the slab and its layer, 1×1 k-points and a cutoff of 570 eV", "doubts": ["Some of these results are doubtful; see the notes after them."], "whole_molecule": {"held_by": "bonding of its F to the face's Al and hydrogen bonding of its F to the face's H", "shortest_distances_Å": {"its F to the face's H": 1.77, "its F to the face's Al": 1.98}, "height_of_its_Mo_above_the_undisturbed_layer's_highest_heavy_atom_Å": -2.3, "bader_charge_of_the_bound_molecule_e": -0.14, "binding_energy_eV": {"r²SCAN+rVV10": -0.81, "rev-vdW-DF2": -0.44, "optB88-vdW": -0.73, "HSE06-D3(BJ)": -0.72, "spread": "0.37 eV (46%)"}, "vibrations": "estimated", "desorption": {"log10_prefactor_per_second_at_400_C": 17.0, "log10_rate_constant_per_second": {"r²SCAN+rVV10": [9.8, 11.4, 12.4], "rev-vdW-DF2": ["at once", "at once", "at once"], "optB88-vdW": [10.5, 12.0, 12.9], "HSE06-D3(BJ)": [10.6, 12.1, 13.0]}}}, "fastest_reaction_by_r²SCAN+rVV10_at_400_C": {"equation": "O–H* + MoOF₄ → O–MoOF₃* + HF", "doubts": ["Some of these results are doubtful; see the notes after them."], "sort": "exchange of its F with the face's O–H", "lengths_at_its_top_Å": {"O–H, parting": 1.18, "H–F, forming": 1.19, "Mo–O, forming": 1.93}, "barrier_eV": {"r²SCAN+rVV10": 1.1, "rev-vdW-DF2": 0.9, "optB88-vdW": 0.9, "HSE06-D3(BJ)": 1.1, "spread": "0.20 eV (18%)"}, "top_eV": {"r²SCAN+rVV10": 0.29, "rev-vdW-DF2": 0.46, "optB88-vdW": 0.17, "HSE06-D3(BJ)": 0.38, "spread": "0.29 eV (100%)"}, "reaction_energy_with_the_by_product_in_the_gas_eV": {"r²SCAN+rVV10": 0.18, "rev-vdW-DF2": 0.25, "optB88-vdW": 0.01, "HSE06-D3(BJ)": -0.03, "spread": "0.28 eV (156%)"}, "desorption_barrier_of_the_by_product_eV": {"r²SCAN+rVV10": 0.37, "rev-vdW-DF2": 0.31, "optB88-vdW": 0.36, "HSE06-D3(BJ)": 0.23, "spread": "0.14 eV (38%)"}, "vibrations": "calculated and from the clean face and estimated", "log10_prefactor_per_second_at_400_C": 13.2, "notes_on_the_results": {"doubts": ["Other bonds changed too, or an inhibitor was pushed up, and the energies include that."]}}, "log10_rate_of_the_fastest_reaction_per_site_per_second": {"r²SCAN+rVV10": [-2.9, -2.3, -1.8], "rev-vdW-DF2": [-4.5, -3.5, -2.8], "optB88-vdW": [-1.8, -1.4, -1.1], "HSE06-D3(BJ)": [-3.7, -2.9, -2.3], "spread": [2.7, 2.1, 1.7]}, "other_reactions": [{"equation": "O–[C₃H₉Si]* + MoOF₄ → O–MoOF₃* + [C₃H₉Si]F, where the inhibitor's group is in square brackets", "doubts": ["Some of these results are doubtful; see the notes after them."], "r²SCAN+rVV10": {"top_eV": 0.09, "reaction_energy_with_the_by_product_in_the_gas_eV": -0.98}, "notes_on_the_results": {"doubts": ["Its saddle wasn't followed down to the reactants and the products."]}}], "notes_on_the_results": {"doubts": ["D3's coefficients for Mo switch near these structures, by a step of about 0.12 eV for each such atom, so HSE06-D3(BJ)'s values are less sure."]}}}, "precursor_on_a_layer_with_one_molecule_missing": {"TiN(100)": "It wasn't calculated, since this layer isn't shown to stay at any of these temperatures, by any of the methods."}, "comparison": {"about": "These are calculated steps on ideal slabs, and no forecast of whether or where a film grows, even where the methods agree. A rule that we built on such steps called 22 of 50 published cases of selective deposition rightly (44%), where always saying “no selectivity” gets 25. What follows comes from the same states as the rates above. The precursor's uptake is how often an empty site gains it for at least a second. Where the bound molecule stays that long, every collision is assumed to count, less any that a calculated saddle before that state turns back. Otherwise it's the collisions times the chance of its likeliest reaction that leaves its central atom there. It has a range where a product can fall back or carry that atom off, or where the whole molecule, if it ignored its neighbours, would fill most sites but leaves within a second, as the further step that uses that state up takes a second or no time. Where r²SCAN+rVV10 has a by-product leave within that second, its calculated exit is the further step, and gives no range. By our own criterion the inhibitor stays where a lone molecule takes the layer's form within 100 s at 100 Pa, and then can't return to the gas within a second. A form that loses an H to a metal, or an acidic one to a bare metallic nitride's N or a metal's adsorbed O (whose hop to the metal is assumed), stays instead unless it's over 0.2 eV uphill in free energy, with that H adsorbed or gone as H₂ at 0.1 Pa, and always where we lack the H's energy. The layer is then taken to be complete, unless heat removes one of its molecules, or takes one over the top of a scission on a metal (other than a β hydrogen's), within a second, which may only thin it, and the precursor then has no rate. Nor has it where a form that wouldn't last crosses such a top, or loses one of two fragments other than H, sooner than it returns to the gas. Otherwise, where no form stays the surface is taken to be clean, though a few molecules may still break there, and where only another form does, whose layer wasn't calculated, the precursor has no rate. A layer is full by our own cut-off on what a further molecule gains, and a missing molecule's site is as it was before the inhibitor came. Further bonds, cross-links and reactions of a molecule's leftover ligands are left out, and only a few sorts of loss were searched. A form that has given off a by-product is assumed not to return, though on a hydroxylated oxide it might, by taking a neighbouring OH's proton.", "the_inhibitor's_fate": {"TiN(100)": {"r²SCAN+rVV10": ["reacts too slowly to stay", "reacts too slowly to stay", "reacts too slowly to stay"], "rev-vdW-DF2": ["reacts too slowly to stay", "doesn't stay", "doesn't stay"], "optB88-vdW": ["reacts too slowly to stay", "reacts too slowly to stay", "doesn't stay"]}, "Al₂O₃": {"r²SCAN+rVV10": ["thins or decomposes", "thins or decomposes", "thins or decomposes"], "rev-vdW-DF2": ["thins or decomposes", "thins or decomposes", "thins or decomposes"], "optB88-vdW": ["thins or decomposes", "thins or decomposes", "thins or decomposes"], "HSE06-D3(BJ)": ["thins or decomposes", "thins or decomposes", "thins or decomposes"], "ωB97M-V": ["thins or decomposes", "thins or decomposes", "thins or decomposes"]}}, "log10_of_the_precursor's_uptake_on_TiN(100)_over_that_on_Al₂O₃": {"without the inhibitor": {"r²SCAN+rVV10": [0.0, 0.0, 0.0], "rev-vdW-DF2": [0.0, 0.0, 0.0], "optB88-vdW": [0.0, 0.0, 0.0], "spread": [0.0, 0.0, 0.0]}}, "at_400_C": {"the inhibitor": "By r²SCAN+rVV10, on TiN(100) the inhibitor reacts too slowly to stay, and on Al₂O₃ it thins or decomposes. On TiN(100) the inhibitor would react in about 10^3.9 s, so a longer dose or a slightly lower barrier would leave some of it. On Al₂O₃ heat removes a better-held molecule of the layer in about 10^-8 s (C₃H₉OSi* + H* → C₃H₁₀OSi, +1.6 eV). What that leaves can differ from the calculated gap.", "without the inhibitor": "By r²SCAN+rVV10, on TiN(100) the precursor binds by 5.3 eV and stays, and is assumed to be taken up at every collision, which is an upper limit, as any barrier on its way in is left out. On Al₂O₃ the precursor is taken up by reacting (O–H* + MoOF₄ → O–MoOF₃* + HF), at about 10^4 s⁻¹. Its calculated uptake is within tenfold on the two by all 3 methods. It's over 1 s⁻¹ on both by all 3 methods."}}, "run_times": {"about": "Measured hours of all the calculations that this pair draws on, most of which other records share. A card is a GPU.", "programs": ["dft", "dft", "PET-MAD-S 1.6.0", "simple-dftd3 1.7"], "r²SCAN+rVV10": {"core_hours": 1032.29}, "rev-vdW-DF2": {"core_hours": 72.48}, "optB88-vdW": {"core_hours": 83.83}, "HSE06-D3(BJ)": {"core_hours": 35.95, "card_hours": 0.11}, "ωB97M-V": {"core_hours": 38.68, "card_hours": 0.18}, "searches, and other runs": {"core_hours": 586.36, "card_hours": 0.33}}}